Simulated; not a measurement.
{"formula": "CrSbS4", "space_group": "C2/m", "property": "altermagnetism and spin splitting", "method": {"name": "r²SCAN+rVV10", "program": "dft", "known_error": "Its classing of a given order agreed with a second analysis for all 137 antiferromagnets in our tests, so it is as sure as the calculated order and structure."}, "notes": ["The values leave out spin–orbit coupling.", "The remaining notes are on the crystal's structure and ground state.", "Without a U, the gap in r²SCAN+rVV10 of a compound with moments on an open d shell can be several times too narrow.", "r²SCAN+rVV10 can choose the wrong magnetic order, or give one to a crystal that really has none."], "structure": {"cell": {"a": 11.88, "b": 3.547, "c": 6.092, "beta": 99.84}, "sites": [["Cr", "2a", 0, 0, 0], ["Sb", "2d", 0, 0.5, 0.5], ["S", "4i", 0.1228, 0, 0.3585], ["S", "4i", 0.3854, 0, 0.1198]], "relaxed_in": "r²SCAN+rVV10", "starting_structure": "a calculated one from the Alexandria database"}, "values": {"is_altermagnet": false, "largest_spin_moment_within_a_sphere_μB": 2.67}, "ground_state": {"method": "r²SCAN+rVV10", "program": "dft", "energy_above_hull_meV_per_atom": 19, "magnetic_order": "antiferromagnetic"}, "notes_on_the_results": {"notes": ["In the calculated order, spins are parallel out to 3.55 Å, and opposed in all of the Cr–Cr pairs at 6.09 Å and in none at 6.20 Å. The real crystal's pattern can be another.", "It isn't an altermagnet, since a translation takes one spin's atoms to the other's, which makes the two spins' bands the same at every k-point. None of the orders that were searched is one."]}}